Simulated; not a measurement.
{"formula": "V2FeRu", "space_group": "P4/mmm", "property": "Bader charges", "method": {"name": "r²SCAN, with Bader's analysis of the density", "program": "our DFT code", "known_error": "In our tests on over 100 crystals, our DFT code's and VASP's mean charges of an element differed by 0.01 e in the median, and by about 0.3 e at most, in perchlorates, where our DFT code's match a calculation with all the electrons."}, "notes": ["A Bader charge is not an oxidation state: in a salt it's usually smaller, and in an alloy it also counts how the atoms share the space.", "Our own script averages the atoms' charges, and gives any maximum of the density on a bond between two like atoms of a non-metal or metalloid to those atoms.", "Electrons between the atoms, as in an electride, count as an atom's unless the density has a maximum there.", "The remaining notes are on the crystal's structure and ground state.", "r²SCAN puts the magnetic metals Cr, Fe and Co too low in energy beside many of their compounds, so one that has been made can seem unstable, most of all where that element is among its competing phases.", "A non-collinear magnetic order, of which none was calculated, may be lower.", "r²SCAN can give a metal moments that are too large, or that the real one lacks, and can choose the wrong order."], "structure": {"cell": {"a": 2.949, "c": 5.888}, "sites": [["V", "2g", 0, 0, 0.2404], ["Fe", "1c", 0.5, 0.5, 0], ["Ru", "1d", 0.5, 0.5, 0.5]], "relaxed_in": "r²SCAN", "starting_structure": "a calculated one from the Alexandria database"}, "values": {"mean_charges_e": {"V": 0.94, "Fe": -0.69, "Ru": -1.2}, "mean_basin_volumes_Å3": {"V": 9.9, "Fe": 13.7, "Ru": 17.7}}, "ground_state": {"method": "r²SCAN", "program": "our DFT code", "energy_above_hull_meV_per_atom": 96, "magnetic_order": "ferrimagnetic"}, "run_times": {"this_property": ["Our DFT code, r²SCAN single point with Bader charges (4 atoms, 4,096 k-points, spin-polarised): 1.9 min on 4 vCPUs (AMD EPYC)."]}}